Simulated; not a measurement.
{"material": "amorphous B₀.₆Ga₀.₄O₁.₅ on InAs", "family": "amorphous insulators on silicon, germanium and other cubic channels", "design": {"channel": "InAs", "host": "B", "guest": "Ga", "share": 0.4, "nitrogen": 0}, "what": "one cell of amorphous B₀.₆Ga₀.₄O₁.₅", "formula": "Ga20B30O75", "method": "Quenched from the melt with the learned potential PET-MAD, which also gave the vibrations, and relaxed with its cell in r²SCAN (our DFT code). The gap with vibrations is from one snapshot, so its difference from the gap at rest is noisy. A gap is at Γ. It passes over one filled level for every 20 anions, and up to as many empty ones that are spread over fewer than ten atoms. The optical permittivity is from r²SCAN in VASP.", "check_against_measurements": {"summary": "This method failed its check, against internal photoemission from one group on 12 channels and photoemission from seven groups on silicon. Between channels, a change in the insulator's conduction edge over the channel's valence edge was 0.68 eV off (root mean square), where 0.5 was allowed and predicting no change gives 0.70. A change of insulator was 0.69 eV off for electrons, against 0.64, and 0.87 for holes, against 0.92. Without silica, both were about twice as far off as predicting no change. Against internal photoemission, the conduction edges of insulators other than silica lay 0.5 eV too low on silicon, on average, and 0.5 eV too high on germanium. Barriers for holes were 0.7 eV too high on average, and Al₂O₃'s and HfO₂'s on silicon 0.9 to 2.3 eV too high. Nine of the alloy channels weren't compared, SiGe among them. The channel's gap, which the barrier for electrons subtracts, is unchecked, as are the density, the permittivity and the bonds.", "properties": {}}, "caveats": ["By our own rule, a cell is partly crystallised if its cations' strongest Bragg peak is over half a perfect crystal's. Glassy ones have 0.15 to 0.4 of it, and some lie between.", "The hybrid's gaps of these glasses can miss those of real films by about 2 eV either way. Silica's is 9.9 eV against a measured 8.9 (Afanas'ev and Stesmans, 2000)."], "quench_ps": 14.4, "partly_crystallised": false, "density_g_cm3": 2.761, "optical_permittivity_zz": 2.321, "gap_ev": {"r2scan": 4.39, "hse06": 5.627, "dielectric_dependent_pbe0": 8.293, "dielectric_dependent_pbe0_with_vibrations": 7.806}, "cations": {"B": {"anions_around": 3.033, "median_bond_angstrom": 1.375}, "Ga": {"anions_around": 4.15, "median_bond_angstrom": 1.846}}, "largest_force_left_ev_angstrom": 0.024, "structure_from_learned_potential": {"lattice_angstrom": [[12.32, 0.0, 0.0], [0.0, 12.32, 0.0], [0.0, 0.0, 12.32]], "sites_fractional": [["O", 0.3139, 0.4723, 0.451], ["O", 0.0007, 0.3273, 0.2932], ["Ga", 0.1528, 0.4315, 0.7495], ["O", 0.4343, 0.251, 0.9482], ["B", 0.1012, 0.816, 0.255], ["O", 0.7965, 0.31, 0.1455], ["O", 0.0165, 0.2594, 0.0302], ["B", 0.1241, 0.2574, 0.0111], ["B", 0.9348, 0.9981, 0.5131], ["O", 0.271, 0.339, 0.7912], ["O", 0.0847, 0.2623, 0.457], ["O", 0.0428, 0.6414, 0.9406], ["Ga", 0.7843, 0.062, 0.3821], ["B", 0.2789, 0.6387, 0.7987], ["O", 0.8068, 0.6892, 0.9393], ["B", 0.8046, 0.9398, 0.8587], ["O", 0.7239, 0.7563, 0.6145], ["Ga", 0.7364, 0.6973, 0.0624], ["O", 0.6916, 0.6397, 0.2928], ["B", 0.3244, 0.097, 0.5331], ["O", 0.88, 0.58, 0.5832], ["O", 0.898, 0.5396, 0.7724], ["O", 0.2254, 0.6058, 0.0847], ["B", 0.2057, 0.6832, 0.1436], ["O", 0.1916, 0.3448, 0.0168], ["O", 0.8978, 0.4587, 0.9878], ["B", 0.9574, 0.8336, 0.7511], ["O", 0.5731, 0.1281, 0.8944], ["O", 0.8198, 0.1587, 0.2645], ["O", 0.1997, 0.4018, 0.5961], ["O", 0.5331, 0.8699, 0.426], ["B", 0.8483, 0.3307, 0.6154], ["B", 0.1338, 0.0633, 0.9443], ["O", 0.6855, 0.2818, 0.3053], ["O", 0.9252, 0.4965, 0.2419], ["O", 0.0062, 0.763, 0.2472], ["B", 0.76, 0.3154, 0.7895], ["Ga", 0.8614, 0.7574, 0.5586], ["O", 0.1149, 0.9127, 0.3056], ["O", 0.4644, 0.2015, 0.7593], ["B", 0.3784, 0.9007, 0.7344], ["O", 0.7327, 0.5547, 0.1272], ["Ga", 0.1739, 0.8624, 0.8556], ["Ga", 0.8482, 0.4456, 0.1282], ["O", 0.6933, 0.9249, 0.842], ["O", 0.9663, 0.0207, 0.0935], ["Ga", 0.9392, 0.3271, 0.9268], ["O", 0.0327, 0.8559, 0.8243], ["Ga", 0.1252, 0.1436, 0.5484], ["O", 0.9608, 0.759, 0.6721], ["B", 0.6117, 0.3645, 0.3122], ["O", 0.0426, 0.3302, 0.8032], ["B", 0.1392, 0.6318, 0.8984], ["B", 0.669, 0.8237, 0.1836], ["O", 0.54, 0.5089, 0.838], ["O", 0.4266, 0.0666, 0.5384], ["O", 0.3936, 0.3839, 0.5958], ["O", 0.6837, 0.3851, 0.8304], ["O", 0.2628, 0.6548, 0.6893], ["O", 0.0859, 0.1772, 0.6901], ["O", 0.0495, 0.1418, 0.3103], ["B", 0.7618, 0.6381, 0.3785], ["B", 0.8277, 0.5069, 0.5159], ["O", 0.4166, 0.8548, 0.6368], ["O", 0.2068, 0.8065, 0.4971], ["O", 0.6142, 0.772, 0.1033], ["B", 0.9477, 0.0227, 0.9861], ["Ga", 0.0659, 0.4079, 0.521], ["O", 0.2659, 0.883, 0.7375], ["O", 0.1791, 0.1639, 0.9726], ["O", 0.238, 0.0561, 0.4722], ["Ga", 0.278, 0.7785, 0.6159], ["Ga", 0.4627, 0.4512, 0.4559], ["O", 0.4356, 0.9491, 0.811], ["B", 0.5606, 0.5545, 0.6199], ["B", 0.9837, 0.4373, 0.3135], ["B", 0.044, 0.243, 0.3505], ["O", 0.6492, 0.0172, 0.4068], ["O", 0.0251, 0.0597, 0.9161], ["O", 0.8327, 0.263, 0.8521], ["O", 0.7676, 0.5425, 0.4325], ["Ga", 0.5683, 0.0149, 0.8044], ["O", 0.0484, 0.0098, 0.5265], ["O", 0.7819, 0.7993, 0.1769], ["B", 0.4698, 0.5806, 0.788], ["Ga", 0.1562, 0.9301, 0.4437], ["O", 0.7642, 0.3018, 0.6773], ["B", 0.6801, 0.5496, 0.2275], ["Ga", 0.9489, 0.076, 0.2247], ["O", 0.5224, 0.3497, 0.3728], ["O", 0.1996, 0.9767, 0.9419], ["O", 0.0419, 0.4997, 0.6494], ["Ga", 0.3588, 0.27, 0.6889], ["O", 0.6103, 0.9766, 0.659], ["O", 0.6366, 0.4885, 0.6716], ["O", 0.9555, 0.3024, 0.6321], ["O", 0.6263, 0.4596, 0.2543], ["O", 0.5497, 0.5529, 0.5112], ["O", 0.2814, 0.1822, 0.5943], ["O", 0.0204, 0.4846, 0.4071], ["O", 0.3802, 0.6134, 0.8418], ["B", 0.6218, 0.4613, 0.7789], ["B", 0.7685, 0.2552, 0.2352], ["B", 0.9429, 0.5447, 0.6753], ["O", 0.8485, 0.9852, 0.9459], ["Ga", 0.9084, 0.5902, 0.9106], ["O", 0.1924, 0.7693, 0.2037], ["O", 0.4899, 0.6134, 0.6834], ["O", 0.8753, 0.0906, 0.496], ["O", 0.8261, 0.7263, 0.404], ["O", 0.8901, 0.8983, 0.5114], ["O", 0.6312, 0.8924, 0.2597], ["O", 0.8355, 0.3972, 0.5274], ["B", 0.4897, 0.1966, 0.8687], ["B", 0.6043, 0.9245, 0.3629], ["O", 0.8762, 0.9679, 0.3033], ["O", 0.2149, 0.7164, 0.8786], ["B", 0.2991, 0.4228, 0.5465], ["Ga", 0.3007, 0.2981, 0.9331], ["B", 0.0234, 0.2608, 0.714], ["Ga", 0.7111, 0.8717, 0.6947], ["Ga", 0.8797, 0.8211, 0.2891], ["Ga", 0.5092, 0.9454, 0.5488], ["O", 0.857, 0.8978, 0.7642], ["O", 0.1891, 0.5473, 0.8384]]}, "structure_after_r2scan": {"lattice_angstrom": [[12.34, -0.096, -0.323], [-0.096, 11.725, -0.051], [-0.323, -0.051, 12.142]], "sites_fractional": [["O", 0.3433, 0.4951, 0.4564], ["O", 0.9759, 0.3391, 0.2971], ["Ga", 0.1563, 0.4291, 0.7558], ["O", 0.4556, 0.2487, 0.9448], ["B", 0.0717, 0.8073, 0.249], ["O", 0.7893, 0.31, 0.1342], ["O", 0.0484, 0.2843, 0.0502], ["B", 0.1522, 0.2787, 0.0243], ["B", 0.9095, 0.0146, 0.5186], ["O", 0.2778, 0.3387, 0.7928], ["O", 0.074, 0.2811, 0.4618], ["O", 0.0372, 0.6807, 0.908], ["Ga", 0.7654, 0.0686, 0.3657], ["B", 0.2778, 0.6374, 0.8147], ["O", 0.7896, 0.6839, 0.9231], ["B", 0.8448, 0.93, 0.8376], ["O", 0.7202, 0.7525, 0.6154], ["Ga", 0.709, 0.6897, 0.0362], ["O", 0.6823, 0.6204, 0.2881], ["B", 0.3108, 0.1031, 0.5189], ["O", 0.8688, 0.5529, 0.5839], ["O", 0.9059, 0.5212, 0.7758], ["O", 0.1676, 0.6124, 0.0461], ["B", 0.1645, 0.6829, 0.123], ["O", 0.2304, 0.3618, 0.0304], ["O", 0.9143, 0.4757, 0.9976], ["B", 0.9955, 0.8228, 0.7225], ["O", 0.6037, 0.1435, 0.877], ["O", 0.8127, 0.1424, 0.2398], ["O", 0.2183, 0.4336, 0.5931], ["O", 0.5117, 0.8666, 0.4025], ["B", 0.8164, 0.3004, 0.6511], ["B", 0.1454, 0.072, 0.9538], ["O", 0.6915, 0.2695, 0.3015], ["O", 0.9018, 0.5152, 0.2436], ["O", 0.9784, 0.7508, 0.2279], ["B", 0.7555, 0.3104, 0.8322], ["Ga", 0.8511, 0.7255, 0.5655], ["O", 0.0871, 0.9045, 0.3079], ["O", 0.4589, 0.1831, 0.7549], ["B", 0.4172, 0.8952, 0.733], ["O", 0.7083, 0.5471, 0.11], ["Ga", 0.1976, 0.8726, 0.8491], ["Ga", 0.8356, 0.4537, 0.119], ["O", 0.7473, 0.9593, 0.7828], ["O", 0.9796, 0.002, 0.1043], ["Ga", 0.9558, 0.3345, 0.9416], ["O", 0.0948, 0.8711, 0.739], ["Ga", 0.1152, 0.1514, 0.5461], ["O", 0.9785, 0.7384, 0.6441], ["B", 0.6164, 0.3543, 0.3143], ["O", 0.0445, 0.3297, 0.8156], ["B", 0.1414, 0.6427, 0.9193], ["B", 0.6408, 0.8194, 0.1598], ["O", 0.5522, 0.5247, 0.8767], ["O", 0.4116, 0.0719, 0.512], ["O", 0.4093, 0.3953, 0.6075], ["O", 0.6963, 0.3962, 0.8774], ["O", 0.2644, 0.6551, 0.702], ["O", 0.0958, 0.1937, 0.6877], ["O", 0.0367, 0.1476, 0.3192], ["B", 0.7549, 0.6104, 0.3756], ["B", 0.806, 0.4719, 0.524], ["O", 0.4263, 0.8526, 0.6248], ["O", 0.1976, 0.8022, 0.5044], ["O", 0.5885, 0.7663, 0.0721], ["B", 0.96, 0.012, 0.9947], ["Ga", 0.0902, 0.4374, 0.5088], ["O", 0.307, 0.8901, 0.7518], ["O", 0.196, 0.1784, 0.9751], ["O", 0.215, 0.056, 0.4694], ["Ga", 0.2768, 0.7845, 0.6273], ["Ga", 0.4897, 0.4592, 0.4765], ["O", 0.4946, 0.9315, 0.8044], ["B", 0.5781, 0.5699, 0.6559], ["B", 0.969, 0.4567, 0.313], ["B", 0.0265, 0.2547, 0.355], ["O", 0.6317, 0.0187, 0.3844], ["O", 0.0351, 0.0663, 0.9318], ["O", 0.8373, 0.259, 0.8889], ["O", 0.7592, 0.5067, 0.4266], ["Ga", 0.6061, 0.0292, 0.7772], ["O", 0.024, 0.0146, 0.5226], ["O", 0.7534, 0.7931, 0.1638], ["B", 0.4746, 0.5862, 0.8161], ["Ga", 0.1314, 0.9231, 0.4515], ["O", 0.7343, 0.2868, 0.7194], ["B", 0.6619, 0.534, 0.2116], ["Ga", 0.9463, 0.0556, 0.2346], ["O", 0.5498, 0.3505, 0.3977], ["O", 0.2096, 0.9814, 0.9522], ["O", 0.0369, 0.4741, 0.6471], ["Ga", 0.3612, 0.2715, 0.6869], ["O", 0.6143, 0.9986, 0.6224], ["O", 0.655, 0.508, 0.717], ["O", 0.9162, 0.2559, 0.6727], ["O", 0.6092, 0.4374, 0.2333], ["O", 0.5763, 0.5638, 0.5444], ["O", 0.2773, 0.1958, 0.58], ["O", 0.0263, 0.5121, 0.3977], ["O", 0.3792, 0.6033, 0.8615], ["B", 0.6363, 0.4772, 0.823], ["B", 0.7651, 0.2476, 0.2205], ["B", 0.9398, 0.5212, 0.6758], ["O", 0.8673, 0.9679, 0.9422], ["Ga", 0.9093, 0.6043, 0.9043], ["O", 0.1651, 0.7585, 0.1992], ["O", 0.4962, 0.6207, 0.7112], ["O", 0.8555, 0.1092, 0.4843], ["O", 0.8201, 0.7051, 0.4051], ["O", 0.8543, 0.9186, 0.5513], ["O", 0.5987, 0.8894, 0.2331], ["O", 0.8003, 0.3626, 0.555], ["B", 0.5052, 0.1943, 0.8613], ["B", 0.5807, 0.9228, 0.3388], ["O", 0.8644, 0.9524, 0.3177], ["O", 0.2274, 0.7255, 0.8926], ["B", 0.3202, 0.4461, 0.5519], ["Ga", 0.3207, 0.2972, 0.9363], ["B", 0.0149, 0.2548, 0.7264], ["Ga", 0.7316, 0.9032, 0.6349], ["Ga", 0.8535, 0.8016, 0.2806], ["Ga", 0.4983, 0.9492, 0.5273], ["O", 0.9072, 0.8608, 0.7785], ["O", 0.1847, 0.5501, 0.8501]]}, "run_times": ["r²SCAN and HSE06 on the channel's crystal in our DFT code (8 atoms): 52 s on 16 vCPUs (AMD EPYC).", "melt, quench and vibrations of the glass with PET-MAD, 6 runs (125 atoms): 2,158 to 3,386 s each on 4 vCPUs (AMD EPYC).", "r²SCAN relaxation of the glass in our DFT code, 6 runs (125 atoms): 205 to 811 s each on 16 vCPUs (AMD EPYC, Intel Xeon).", "levels of the glass in our DFT code, once with HSE06 and twice with dielectric-dependent PBE0, 6 runs (125 atoms): 286 to 542 s each on 16 vCPUs (AMD EPYC).", "melt and quench of the insulator on the channel with PET-MAD, 10 runs (295 atoms): 752 to 2,390 s each on 16 vCPUs (AMD EPYC, Intel Xeon).", "r²SCAN relaxation of the stack in our DFT code, 10 runs (295 atoms): 322 to 538 s each on 16 vCPUs (AMD EPYC, Intel Xeon)."]}